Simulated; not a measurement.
{"film": "TiSi2", "face": "C49-TiSi₂(021)", "precursor": "Ti(CH3)Cl3", "co_reactants": ["Si2Cl6", "H2"], "about": "A calculated cycle of thermal atomic layer deposition (ALD), in growth on one face of the film itself, so it says nothing of nucleation on another material. Its values are calculated, and use a measurement only where they say so. The precursor and the process may never have been tried, and volatility wasn't calculated. * marks an adsorbed species, (g) a gas and (s) a solid. Formulas show which atoms are joined, and no multiple bonds.", "caveat": "In rev-vdW-DF2's tests of this slab with Cl, CO and an adatom, a finer k-mesh than the energies' moved an energy of adsorption by up to 0.010 eV (0.7%), a wider cell (where the site was the same) by 0.01 eV (0.8%), and more held layers by 0.04 eV (3.3%), where the percentages are of those energies' mean size. By rev-vdW-DF2's static energies this ending would take up more Si even at the film's Si-poor limit, so a lone fragment here binds to a face that would probably be partly covered. The solid TiSi2 of a cycle's reactions is the usual form, against which this one's static energy is -0.015 eV an atom in rev-vdW-DF2. The film is taken to be this form of the crystal, though it may grow in another, or be amorphous.", "series": ["Thermal ALD on C49-TiSi₂(021) with Si2Cl6 and then H2, in which the metal's precursor changes", "Thermal ALD on C49-TiSi₂(021) from Ti(CH3)Cl3, in which the co-reactant changes", "Thermal ALD from Ti(CH3)Cl3 and Si2Cl6 and then H2, in which the film or its face changes"], "conditions": "Ti(CH3)Cl3 at 10 Pa for 2 s, then Si2Cl6 at 100 Pa for 10 s, then H2 at 100 Pa for 10 s, each followed by 5 s in vacuum.", "method": {"slab": "The slab was cut from the crystal at rev-vdW-DF2's lattice (a = 3.537, b = 13.585, c = 3.572 Å), and is 8.6 Å thick, with its lowest 56% of atoms held and Si outermost. In rev-vdW-DF2 it had the lowest surface energy, by only 0.1%, of 34 endings of 9 low-index faces that aren't polar, each in its smallest cell, at chemical potentials midway between those of the film's equilibria with its two neighbouring solids.", "dft": "Plane-wave PAW DFT in our DFT code. Each adsorbed fragment and each step was calculated alone on a slab about 11 to 14 Å wide. Learned potentials proposed poses and paths, and rev-vdW-DF2 gave the structures and the adsorbates' harmonic vibrations. r²SCAN+rVV10, optB88-vdW and RPBE are single points on those. optB88-vdW is close kin to rev-vdW-DF2, so their agreement shows little. RPBE has no dispersion, and can leave a molecule unbound on those structures, which acts as a false barrier to its landing, so its kinetics means little for bulky precursors.", "network": "The steps were listed by rule: the loss of each ligand, the scissions of small fragments, chosen transfers of H and of ligands, and the ways to volatile products. A step outside that list may be faster. A metal complex or silane that any of our cycles doses is taken only in the pose in which it lands, even where a step makes it on the face. Some have a form that is lower by 0.2 to about 2 eV, so such a step can be far too slow. No step here joins C* to C2*, which can matter. ", "rates": "Harmonic transition-state theory, on the adsorbates' own modes less a saddle's lowest, with those under 50 cm⁻¹ raised to that, and ideal gases with their full entropy. There's no tunnelling, and equivalent paths count once. Diffusion and a molecule's landing in its adsorbed state are assumed to have no barrier. An atom joins or leaves a solid, with no barrier, as a bare adatom. On a flat face a lone one usually lies well above the solid, so the last ligand may leave more easily at a real step or island. A metal atom can also do so with one of the face's O, as at a kink, and in a further run with one halogen. Either can give etching, which may or may not be real. Where DFT's layers of a compound film's own elements, or of Al or Zn, gather into islands, atoms also pass straight between those and the solids, which can speed etching as well as growth, though a step's values are a lone adatom's. Other atoms first have to leave theirs.", "simulation": "Our own mean-field rate equations, with 15 sites a nm² and nothing fitted to measurements, ran from the clean face for up to 100 cycles. Residues can go on building up for thousands, so even a growth that isn't marked as still changing may later fall, or stop. By-products never return, one with a metal, Si or B but no C or H leaves no faster than its vapour pressure in that functional allows (where it isn't also a reactant, and the calculated solids and 100 Pa of O2 can make it up; RPBE's is often many powers of ten above the others', and can give false etching), and the face keeps its structure. In a cycle, residues stay on top and block the face, and a solid that their chemical potentials favour is only noted. The precursor was also run by itself, on the steps that all its cycles on this face share, and once more with its metal's carbides, nitrides, oxides and phosphides free to grow and one atomic layer of the film within reach. Any carbon of its own can also become graphite, with no barrier, in a third such run, and in no other. In those three its own O, and its N except on a nitride, are crowded as its other fragments are. No other solid has a surface of its own, so the model can miss the growth of an oxide that ends a real window. The cycles ended sooner only where they repeated exactly, or were very slow to integrate. Any others are marked as still changing if their deposit varied by over 5% plus 0.005 atoms a nm² in the last 30, unless they swing. A swing's mean can depend on the time steps. The metal and each calculated compound of the film's two elements can grow, with no barrier to nucleation or to mixing, though a bare metal atom reaches a compound only through its pure solid, and one atomic layer of the earlier film can react in each cycle, or in the whole of a reactant's run by itself. Many windows rest on that depth. Si or B that nothing takes up stays adsorbed, so its dose limits itself by assumption. Bare foreign adatoms that are under 1e-20 a site name no solid, unless the face also holds islands of them, or bare carbon chains.", "crowding": "A fragment's binding weakens as in DFT's layers of it, or of one with the same two or more atoms other than H, and steeply beyond the densest, which a small cell can make too sharp for a large ligand. Any other, and NH3, is raised by the layer's spreading pressure times its van der Waals footprint, and if it's volatile by at most its binding. Any attraction in DFT's layers is left out, unless single atoms gather into islands. A gas with a calculated vapour pressure counts as volatile above 1e-4 Pa, a sharp switch that can itself start or stop the growth. Only this cycle's own layers lend their curves, so another cycle on this face may crowd the same fragment differently. A molecule that may lie on top of the layer takes almost no room, so one that evaporates slowly can pile up past a layer. A metal complex's saddle is raised as its reactants are, and any other by the mean of its two sides. There are no hydrogen bonds between unlike species, so NH3 and H2O are hindered too much. In 5678 of our rev-vdW-DF2 calculations of a fragment or a saddle in a layer of another, made after this rule was chosen, the mean rise was 0.52 eV, and 0.80 eV by this rule, whose mean error was 0.50 eV (77% of the rises' mean size). 40% of those layers were of O, CO, Cl or F, and 75% on pure metals. A full layer can jam, since a step's products need their whole size in it, which can give a false lack of growth. Growth can be very sensitive to those sizes: making one residue 7% smaller cut one cycle's a hundredfold, and giving fragments that differ only in H their own sizes, in place of one, moved some onsets by over 200 K, in several functionals alike. The model also assumes that H crowds only H, that bare metal atoms crowd only each other, that a co-reactant's own O, N, halogen, Si, B, Al or Zn species crowd only each other (but for O beside a halide or oxide precursor), and that all the rest crowd each other. In DFT's layers those groups do crowd each other. The assumption stands in for a real layer's defects and for reactions on top of it, so the groups' amounts can add up to more than a real face holds. One further run has a single group."}, "checks_against_measurements": ["This model missed our pass mark against published processes (70% of each outcome right, and temperatures within 50 K, better than guessing their median and 75% in order). So did an earlier version, whose cases guided its changes. It ran at its own doses, on flat faces, and is fitted to no case, but wasn't built blind to any. Growth counted, self-limited or not, at any temperature that the paper tried, unless one foreign solid stayed favoured. The figures are rev-vdW-DF2's. Its new cases are too few for a pass. Of 6 processes that grew the metal, it grew it in 3, but all of those are just old cases with one more dose. In 6 that grew an oxide or a nitride, it grew no metal, but nothing else either. For 7 precursors, its temperatures of decomposition were a mean 219 K from the published ones (42% of the absolute temperature; +162 K with its sign), or 120 K (23%; +40 K) if their carbon can become graphite, against 85 K for guessing their median. Many of the published ones are only upper bounds, and one is disputed. On the old cases, which are no test of the changes, it grew the metal in 19 of the 24 that did (RPBE in 4, and rev-vdW-DF2 in 2 if every adsorbate crowds every other), and wrongly in 3 of the 11 that didn't. It was off by 78 K (16%; +58 K) in 18 lowest reported temperatures of growth, against 47 K for guessing, and by 267 K (50%; +255 K) in 8 of decomposition, or 126 K (24%; +37 K) with graphite, against 86 K. Temperatures outside 50 to 650 °C count as those ends, and without graphite 9 of the 15 precursors didn't decompose below 650 °C. Most of the processes that grew the metal burn the ligands of Ru, Rh or Ir, and none confirms the model's growth from a chloride, or of a silicide or an aluminide.", "The model also missed our pass mark on published processes for Co, Cu, Ni, Pt, W and four nitrides, with no silicide or aluminide among them. They were listed beforehand, but the model was then changed after runs on closely related cycles, and a few weren't calculated. In rev-vdW-DF2 it grew the metal in 13 of 15 that did (7 if every adsorbate crowds every other, and 4 in RPBE), though two of those were only a Cu precursor's own decomposition. The count stayed at 13 until more of nitrogen's steps were added, which made it 14, but that came after these results had been seen, so the gain is no test. It grew the metal in just 2 of 12 more that had been set aside as poorer tests. It grew a conducting nitride in 2 of 10 that did, and only from 450 °C. Of 28 that gave an oxide, another nitride or nothing, it wrongly grew the conductor in 11 (4 with that crowding), and nothing in 14. With O₂ or O₃ as the only co-reactant, all 12 processes of Co, Cu, Ni and W really gave oxides, but it gave the metal in 7. It was off by a mean 122 K (23% of the absolute temperature; +89 K with its sign) in 11 lowest reported temperatures of growth, most of all on the nitrides, against 79 K for guessing their median. In 11 temperatures of decomposition, many only bounds and none on Cu or Ni, it was off by 264 K (51%; +264 K), or 135 K (26%; +84 K) with graphite, against 66 K. Those figures count as 650 °C the 2 that didn't grow below that, and the 7 that didn't decompose (1 with graphite).", "Against the tabulated enthalpies of 26 whole reactions of 12 precursors (halides, carbonyls and RuO₄), for each molecule of precursor, the mean absolute error was 1.57 eV (47% of the mean size) in rev-vdW-DF2, 1.59 (47%) in r²SCAN+rVV10, 1.94 (57%) in optB88-vdW and 1.76 (52%) in RPBE. Every one was too far uphill in every method, so the methods' spread doesn't show this error. VASP repeated three of them in all but RPBE, and was a further 0.05 to 0.36 eV uphill (2% to 13% of the error). In rev-vdW-DF2, 93 differences between them of over 0.3 eV (5.1 on average) were 15% off, and 95% had the right sign. So rev-vdW-DF2 missed our pass mark (0.5 eV and 15%). For 3 that burn two precursors' ligands, the mean absolute error was 5.53 eV (8.9% of the mean size) in rev-vdW-DF2, 4.46 (7.1%) in r²SCAN+rVV10, 5.67 (9.1%) in optB88-vdW and 4.88 (7.8%) in RPBE. So rev-vdW-DF2 missed our pass mark (the same).", "Against 15 barriers of small molecules on Ru, Rh, Ir and NiAl, derived from measurements (three are those of functionals that match molecular beams, one of them RPBE), the mean absolute error was 0.41 eV (46% of the mean size) in rev-vdW-DF2, 0.50 (55%) in r²SCAN+rVV10, 0.35 (39%) in optB88-vdW and 0.16 (18%) in RPBE. On average rev-vdW-DF2 put the 7 from the gas 0.56 eV (77%) too low, the 5 splittings on the surface 0.29 eV (31%) too low and the 3 recombinations 0.28 eV (22%) too high. In rev-vdW-DF2, 29 differences between them of over 0.2 eV (0.87 on average) were 58% off, and 86% had the right sign. So rev-vdW-DF2 missed our pass mark (0.2 eV and 25%, with differences under 50% off and 85% right in sign). RPBE met it. Trends between faces are barely tested. No measured case had a halogen, a precursor or a large ligand, or was on Mo or a silicide.", "Against 9 binding energies of H, O and small molecules on Ru, Rh and Ir, derived from measurements, the mean absolute error was 0.33 eV (29% of the mean size) in rev-vdW-DF2, 0.49 (43%) in r²SCAN+rVV10, 0.33 (29%) in optB88-vdW and 0.29 (25%) in RPBE. In rev-vdW-DF2, all of them were too strong. RPBE's error is mostly that of NH₃ and two alkanes, which it binds too weakly or not at all. In rev-vdW-DF2, 7 differences between them of over 0.2 eV (0.61 on average) were 25% off, and 100% had the right sign. So rev-vdW-DF2 missed our pass mark (0.2 eV and 25%, with differences under 50% off and 85% right in sign). Trends between faces are barely tested. No measured case had a halogen, a precursor or a large ligand, or was on Mo or a compound."], "this_network": {"fragments": 56, "steps": {"with a saddle": 84, "with no saddle on their lowest proposed path": 1, "with an estimated top": 4, "dropped, since a fragment of theirs falls apart by itself": 1}, "layers": 12}, "how_steps_are_given": "Each functional's list is the reaction energy and the barrier (electronic, in eV), and log10 of the rate constant per second at 200, 300 and 400 °C. All are for the bare face, and count from reactants that lie apart, so crowding changes them. A rate is the constant times each reactant's coverage, and a landing's is for one site at its dose's pressure. The bonds and the prefactor are rev-vdW-DF2's, and the prefactor goes with the electronic barrier at 300 °C. The lists of fastest steps rank only scissions, chosen transfers and desorption, and not additions or most other reverse steps, which may be faster.", "cycle": {"simulation": "rev-vdW-DF2's at 400 °C", "outcome": "no growth of TiSi2, with solid TiC favoured", "route": "A closed route for one unit of film, which doesn't run at any useful rate. It's pieced together from the commonest steps in any of that simulation's cycles, with a preference for taking up a co-reactant and for ordinary by-products.", "net": {"reaction": "Ti(CH3)Cl3(g) + Si2Cl6(g) + 4 H2(g) → TiSi2(s) + 1/2 C2H4(g) + 9 HCl(g)", "electronic energy, and free energy at 200, 300 and 400 °C with each gas at 1 bar, in eV": {"rev-vdW-DF2": [6.77, 4.41, 3.93, 3.46], "r²SCAN+rVV10": [7.35, 4.98, 4.5, 4.04], "optB88-vdW": [7.55, 5.18, 4.71, 4.24], "RPBE": [6.48, 4.11, 3.64, 3.17]}, "agreement": "The functionals agree on the sign at 300 °C, where they differ by up to 1.07 eV, or 26% of its mean size.", "by_other_methods": {"about": "Enthalpy at 298 K, partly from measurement. The gases and the solid's free atoms are in each method, in Gaussians, with rev-vdW-DF2's vibrations. The atoms condense by their elements' measured enthalpies of sublimation (CRC Handbook, 2000), and a compound forms from its elements in rev-vdW-DF2. It has no spin–orbit coupling, whose lowering of a heavy atom would put deposition further downhill. No rate or simulation uses it. Against the tabulated enthalpies of 12 reductions of gaseous halides and oxides by H₂, the mean absolute error was 0.46 eV (20% of the mean size) in ωB97M-V, 0.55 (23%) in ωB97M(2) and 0.35 (15%) in CCSD(T). So ωB97M-V missed our pass mark (0.5 eV and 15%). On the 26 reactions by which the slabs' methods were checked, the mean absolute error was 0.72 eV (21% of the mean size) in ωB97M-V, 0.85 (25%) in ωB97M(2) and 0.32 (9.4%) in CCSD(T). On the 3 that burn ligands, the mean absolute error was 1.68 eV (2.7% of the mean size) in ωB97M-V, 1.68 (2.7%) in ωB97M(2) and 0.32 (2.1%) in CCSD(T) (on the 1 that gave a value). No scored case had Rh or Ir.", "enthalpy_at_25_°C_eV": {"CCSD(T)": 5.98, "ωB97M-V": 5.87, "ωB97M(2)": 5.99}}}, "doses": [{"dose": "Ti(CH3)Cl3", "sum": "2/3 TiSi2(s) + Ti(CH3)Cl3(g) → 1/3 Ti5Si4(s) + 3 HCl(g) + 1/2 C2*", "steps": [{"step": "Ti(CH3)Cl3(g) → Ti(CH3)Cl3*", "rev-vdW-DF2": [-0.45, 0.0, 3.8, 3.8, 3.7], "r²SCAN+rVV10": [-0.47, 0.0, 3.8, 3.8, 3.7], "optB88-vdW": [-0.57, 0.0, 3.8, 3.8, 3.7], "RPBE": [0.28, 0.28, -3.0, -2.2, -1.6]}, {"step": "Ti(CH3)Cl3* → Ti(CH3)Cl2* + Cl*", "note": "Its top is the highest of several saddles.", "rev-vdW-DF2": [-1.47, 0.13, 10.9, 11.1, 11.3], "r²SCAN+rVV10": [-1.61, 0.14, 10.8, 11.0, 11.2], "optB88-vdW": [-1.28, 0.14, 10.8, 11.0, 11.2], "RPBE": [-0.46, 0.36, 8.4, 9.1, 9.5], "bonds_at_the_saddle": "Ti–Cl 2.25 Å", "log10_prefactor": 12.2}, {"step": "Ti(CH3)Cl2* → TiCl2* + CH3*", "rev-vdW-DF2": [-0.71, 0.25, 10.7, 11.1, 11.4], "r²SCAN+rVV10": [0.27, 10.4, 10.9, 11.2], "optB88-vdW": [-0.63, 0.23, 10.8, 11.2, 11.5], "RPBE": [-0.91, 0.0, 13.0, 13.1, 13.1], "bonds_at_the_saddle": "Ti–C 3.02 Å", "log10_prefactor": 13.3}, {"step": "TiCl2* → TiCl* + Cl*", "rev-vdW-DF2": [-0.32, 0.29, 9.6, 10.2, 10.5], "r²SCAN+rVV10": [-0.4, 0.14, 11.2, 11.5, 11.7], "optB88-vdW": [-0.3, 0.27, 9.9, 10.4, 10.7], "RPBE": [-0.35, 0.02, 12.5, 12.6, 12.6], "bonds_at_the_saddle": "Ti–Cl 3.16 Å", "log10_prefactor": 12.7}, {"step": "TiCl* → Ti* + Cl*", "rev-vdW-DF2": [0.67, 1.21, -0.9, 1.4, 2.9], "r²SCAN+rVV10": [0.66, 1.35, -2.4, 0.1, 1.9], "optB88-vdW": [1.2, -0.8, 1.4, 3.0], "RPBE": [0.89, 1.53, -4.3, -1.5, 0.5], "bonds_at_the_saddle": "Ti–Cl 2.95 Å", "log10_prefactor": 12.0}, {"step": "CH3* → CH2* + H*", "rev-vdW-DF2": [0.42, 0.92, 4.4, 5.9, 6.9], "r²SCAN+rVV10": [0.42, 1.0, 3.5, 5.1, 6.3], "optB88-vdW": [0.41, 0.94, 4.1, 5.7, 6.7], "RPBE": [0.51, 1.01, 3.4, 5.1, 6.2], "bonds_at_the_saddle": "C–H 1.79 Å", "log10_prefactor": 13.9}, {"step": "CH2* → CH* + H*", "rev-vdW-DF2": [-0.33, 0.75, 6.2, 7.3, 8.2], "r²SCAN+rVV10": [-0.45, 0.84, 5.2, 6.6, 7.5], "optB88-vdW": [-0.29, 0.82, 5.4, 6.8, 7.7], "RPBE": [-0.23, 0.87, 4.9, 6.3, 7.3], "bonds_at_the_saddle": "C–H 1.64 Å", "log10_prefactor": 14.0}, {"step": "Ti* → Ti(s)", "reaction_energy_eV": {"rev-vdW-DF2": 0.47, "r²SCAN+rVV10": 0.6, "optB88-vdW": 0.43, "RPBE": 0.49}}, {"step": "Cl* + H* → HCl*", "times": "3", "rev-vdW-DF2": [1.66, 1.71, -4.5, -1.3, 0.9], "r²SCAN+rVV10": [1.87, 1.92, -6.7, -3.1, -0.7], "optB88-vdW": [1.63, 1.7, -4.3, -1.2, 1.0], "RPBE": [1.31, 1.49, -2.0, 0.7, 2.6], "bonds_at_the_saddle": "Cl–H 1.43 Å", "log10_prefactor": 13.7}, {"step": "HCl* → HCl(g)", "times": "3", "rev-vdW-DF2": [0.25, 0.25, 11.9, 12.2, 12.4], "r²SCAN+rVV10": [0.24, 0.24, 11.9, 12.2, 12.4], "optB88-vdW": [0.28, 0.28, 11.5, 11.9, 12.2], "RPBE": [0.01, 0.01, 13.0, 13.1, 13.1], "log10_prefactor": 14.4}, {"step": "5/6 TiSi2(s) → 1/6 Ti5Si4(s) + Si*", "times": "4/5", "reaction_energy_eV": {"rev-vdW-DF2": 0.17, "r²SCAN+rVV10": 0.1, "optB88-vdW": 0.05, "RPBE": 0.15}}, {"step": "5/4 Ti(s) + Si* → 1/4 Ti5Si4(s)", "times": "4/5", "reaction_energy_eV": {"rev-vdW-DF2": -1.78, "r²SCAN+rVV10": -1.89, "optB88-vdW": -1.71, "RPBE": -1.73}}, {"step": "CHC* → C2* + H*", "rev-vdW-DF2": [0.37, 1.25, 1.1, 3.2, 4.7], "r²SCAN+rVV10": [0.26, 1.29, 0.8, 2.9, 4.5], "optB88-vdW": [0.4, 1.29, 0.8, 2.9, 4.5], "RPBE": [0.35, 1.34, 0.1, 2.4, 4.0], "bonds_at_the_saddle": "C–H 1.50 Å", "log10_prefactor": 14.2}, {"step": "C2* → 2 C*", "times": "1/2", "rev-vdW-DF2": [-0.84, 0.88, 4.4, 6.0, 7.1], "r²SCAN+rVV10": [-0.97, 0.98, 3.3, 5.1, 6.4], "optB88-vdW": [-0.97, 0.83, 4.9, 6.4, 7.5], "RPBE": [-0.67, 1.02, 2.9, 4.7, 6.0], "bonds_at_the_saddle": "C–C 1.94 Å", "log10_prefactor": 13.7}, {"step": "CH* + C* → CHC*", "rev-vdW-DF2": [0.67, 1.46, -2.6, 0.1, 2.0], "r²SCAN+rVV10": [0.9, 1.62, -4.4, -1.4, 0.7], "optB88-vdW": [0.71, 1.52, -3.3, -0.5, 1.5], "RPBE": [0.62, 1.4, -2.0, 0.6, 2.4], "bonds_at_the_saddle": "C–C 1.98 Å", "log10_prefactor": 12.9}]}, {"dose": "Si2Cl6", "sum": "23/15 Ti5Si4(s) + Si2Cl6(g) → 5/3 TiSi2(s) + 6 TiCl* + 24/5 Si*", "steps": [{"step": "Si2Cl6(g) → Si2Cl6*", "rev-vdW-DF2": [-0.48, 0.0, 4.7, 4.4, 4.0], "r²SCAN+rVV10": [-0.49, 0.0, 4.7, 4.5, 4.1], "optB88-vdW": [-0.64, 0.0, 4.7, 4.7, 4.6], "RPBE": [0.4, 0.4, -4.2, -3.2, -2.5]}, {"step": "Si2Cl6* → SiCl2SiCl3* + Cl*", "rev-vdW-DF2": [-1.21, 0.42, 8.0, 8.8, 9.3], "r²SCAN+rVV10": [-1.3, 0.58, 6.3, 7.4, 8.1], "optB88-vdW": [-1.14, 0.5, 7.2, 8.1, 8.8], "RPBE": [-0.65, 0.9, 3.0, 4.6, 5.8], "bonds_at_the_saddle": "Si–Cl 2.29 Å", "log10_prefactor": 12.5}, {"step": "SiCl2SiCl3* → SiCl3* + SiCl2*", "rev-vdW-DF2": [-0.61, 0.55, 6.9, 7.9, 8.6], "r²SCAN+rVV10": [-0.71, 0.75, 4.9, 6.2, 7.2], "optB88-vdW": [-0.51, 0.65, 5.9, 7.1, 8.0], "RPBE": [-0.48, 0.75, 4.8, 6.2, 7.2], "bonds_at_the_saddle": "Si–Si 2.71 Å", "log10_prefactor": 12.8}, {"step": "SiCl3* → SiCl2* + Cl*", "rev-vdW-DF2": [-0.6, 0.35, 8.8, 9.5, 9.9], "r²SCAN+rVV10": [-0.65, 0.55, 6.8, 7.8, 8.5], "optB88-vdW": [-0.5, 0.42, 8.1, 8.8, 9.4], "RPBE": [-0.47, 0.42, 8.1, 8.9, 9.4], "bonds_at_the_saddle": "Cl–Si 2.39 Å", "log10_prefactor": 12.6}, {"step": "SiCl2* → SiCl* + Cl*", "times": "2", "rev-vdW-DF2": [-0.72, 0.4, 8.2, 9.0, 9.5], "r²SCAN+rVV10": [-0.73, 0.6, 6.2, 7.3, 8.0], "optB88-vdW": [-0.6, 0.45, 7.7, 8.5, 9.1], "RPBE": [-0.56, 0.66, 5.4, 6.7, 7.5], "bonds_at_the_saddle": "Si–Cl 2.38 Å", "log10_prefactor": 12.5}, {"step": "1/4 Ti5Si4(s) → 5/4 Ti(s) + Si*", "times": "24/5", "reaction_energy_eV": {"rev-vdW-DF2": 1.78, "r²SCAN+rVV10": 1.89, "optB88-vdW": 1.71, "RPBE": 1.73}}, {"step": "SiCl* → Cl* + Si*", "times": "2", "rev-vdW-DF2": [-0.18, 0.71, 5.0, 6.3, 7.2], "r²SCAN+rVV10": [-0.22, 0.82, 3.9, 5.4, 6.4], "optB88-vdW": [-0.23, 4.7, 6.0, 7.0], "RPBE": [0.05, 0.78, 4.3, 5.7, 6.7], "bonds_at_the_saddle": "Si–Cl 2.57 Å", "log10_prefactor": 12.6}, {"step": "Ti5Si4(s) + Si* → 5 TiSi(s)", "times": "1/3", "reaction_energy_eV": {"rev-vdW-DF2": -0.54, "r²SCAN+rVV10": -0.6, "optB88-vdW": -0.45, "RPBE": -0.51}}, {"step": "TiSi(s) + Si* → TiSi2(s)", "times": "5/3", "reaction_energy_eV": {"rev-vdW-DF2": -0.1, "r²SCAN+rVV10": 0.0, "optB88-vdW": 0.03, "RPBE": -0.07}}, {"step": "Ti(s) → Ti*", "times": "6", "reaction_energy_eV": {"rev-vdW-DF2": -0.47, "r²SCAN+rVV10": -0.6, "optB88-vdW": -0.43, "RPBE": -0.49}}, {"step": "Ti* + Cl* → TiCl*", "times": "6", "rev-vdW-DF2": [-0.67, 0.54, 7.0, 8.0, 8.7], "r²SCAN+rVV10": [-0.66, 0.69, 5.4, 6.7, 7.6], "optB88-vdW": [0.46, 7.9, 8.7, 9.3], "RPBE": [-0.89, 0.64, 5.9, 7.1, 7.9], "bonds_at_the_saddle": "Ti–Cl 2.95 Å", "log10_prefactor": 12.8}]}, {"dose": "H2", "sum": "6 TiCl* + 4 H2(g) + 1/2 C2* + 24/5 Si* → 6/5 Ti5Si4(s) + 1/2 C2H4(g) + 6 HCl(g)", "steps": [{"step": "H2(g) → H2*", "times": "4", "rev-vdW-DF2": [-0.05, 0.0, 5.8, 5.7, 5.7], "r²SCAN+rVV10": [-0.04, 0.0, 5.8, 5.7, 5.7], "optB88-vdW": [-0.06, 0.0, 5.8, 5.7, 5.7], "RPBE": [0.01, 0.01, 5.8, 5.7, 5.7]}, {"step": "TiCl* → Ti* + Cl*", "times": "6", "values": "as above"}, {"step": "H2* → 2 H*", "times": "4", "note": "Its top is the highest of several saddles.", "rev-vdW-DF2": [-0.77, 0.18, 8.2, 8.5, 8.7], "r²SCAN+rVV10": [-0.99, 0.16, 8.4, 8.7, 8.9], "optB88-vdW": [-0.72, 0.2, 8.0, 8.4, 8.6], "RPBE": [-0.57, 0.27, 7.2, 7.7, 8.1], "bonds_at_the_saddle": "H–H 0.77 Å", "log10_prefactor": 10.1}, {"step": "C2* + H* → CHC*", "times": "1/2", "rev-vdW-DF2": [-0.37, 0.89, 4.1, 5.8, 6.9], "r²SCAN+rVV10": [-0.26, 1.03, 2.7, 4.5, 5.9], "optB88-vdW": [-0.4, 0.88, 4.2, 5.8, 6.9], "RPBE": [-0.35, 0.99, 3.0, 4.9, 6.1], "bonds_at_the_saddle": "C–H 1.50 Å", "log10_prefactor": 13.6}, {"step": "CHC* + H* → C2H2*", "times": "1/2", "rev-vdW-DF2": [-0.1, 0.41, 8.8, 9.5, 10.0], "r²SCAN+rVV10": [-0.15, 0.45, 8.3, 9.1, 9.7], "optB88-vdW": [-0.12, 0.44, 8.4, 9.2, 9.7], "RPBE": [-0.25, 0.41, 8.7, 9.5, 10.0], "bonds_at_the_saddle": "C–H 1.56 Å", "log10_prefactor": 13.1}, {"step": "C2H2* + H* → CH2CH*", "times": "1/2", "rev-vdW-DF2": [-0.15, 0.59, 7.4, 8.4, 9.1], "r²SCAN+rVV10": [-0.08, 0.7, 6.2, 7.4, 8.3], "optB88-vdW": [-0.19, 0.65, 6.8, 7.9, 8.7], "RPBE": [-0.23, 0.67, 6.5, 7.7, 8.5], "bonds_at_the_saddle": "C–H 1.62 Å", "log10_prefactor": 13.6}, {"step": "CH2CH* + H* → C2H4*", "times": "1/2", "rev-vdW-DF2": [0.06, 0.88, 4.0, 5.6, 6.6], "r²SCAN+rVV10": [0.03, 0.93, 3.5, 5.1, 6.2], "optB88-vdW": [0.07, 0.98, 3.0, 4.7, 5.9], "RPBE": [-0.07, 0.98, 3.0, 4.7, 5.9], "bonds_at_the_saddle": "C–H 1.60 Å", "log10_prefactor": 13.3}, {"step": "C2H4* → C2H4(g)", "times": "1/2", "rev-vdW-DF2": [1.18, 1.18, 4.8, 6.9, 8.3], "r²SCAN+rVV10": [1.41, 1.41, 2.4, 4.9, 6.6], "optB88-vdW": [1.13, 1.13, 5.4, 7.4, 8.7], "RPBE": [0.52, 0.52, 11.9, 12.7, 13.1], "log10_prefactor": 17.3}, {"step": "Cl* + H* → HCl*", "times": "6", "values": "as above"}, {"step": "HCl* → HCl(g)", "times": "6", "values": "as above"}, {"step": "Ti* → Ti(s)", "times": "6", "values": "as above"}, {"step": "5/4 Ti(s) + Si* → 1/4 Ti5Si4(s)", "times": "24/5", "values": "as above"}]}]}, "competing_reactions": {"fastest_steps_of_each_reactant_and_ligand": {"Ti(CH3)Cl3*": [{"step": "Ti(CH3)Cl3* → Ti(CH3)Cl3(g)", "rev-vdW-DF2": [0.45, 0.45, 12.1, 12.7, 13.1], "r²SCAN+rVV10": [0.47, 0.47, 11.8, 12.4, 12.9], "optB88-vdW": [0.57, 0.57, 10.7, 11.6, 12.1], "RPBE": [-0.28, 0.0, 13.0, 13.1, 13.1], "log10_prefactor": 16.6}, {"step": "Ti(CH3)Cl3* → Ti(CH3)Cl2* + Cl*", "values": "as above"}, {"step": "Ti(CH3)Cl3* + SiCl3* → Ti(CH3)Cl2* + SiCl4*", "note": "Its top isn't a converged saddle, but is held where a learned potential's was. In DFT further bonds parted beyond its top.", "rev-vdW-DF2": [-0.26, 0.21, 9.7, 10.1, 10.4], "r²SCAN+rVV10": [-0.31, 0.25, 9.4, 9.8, 10.1], "optB88-vdW": [-0.13, 0.2, 9.9, 10.2, 10.5], "RPBE": [0.15, 0.47, 7.0, 7.8, 8.4], "log10_prefactor": 12.0}], "Si2Cl6*": [{"step": "Si2Cl6* → Si2Cl6(g)", "rev-vdW-DF2": [0.48, 0.48, 12.6, 13.1, 13.1], "r²SCAN+rVV10": [0.49, 0.49, 12.5, 13.1, 13.1], "optB88-vdW": [0.64, 0.64, 10.9, 11.9, 12.5], "RPBE": [-0.4, 0.0, 13.0, 13.1, 13.1], "log10_prefactor": 17.3}, {"step": "Si2Cl6* → SiCl2SiCl3* + Cl*", "values": "as above"}, {"step": "Si2Cl6* → 2 SiCl3*", "note": "Its top isn't a converged saddle, but is held where a learned potential's was. In DFT further bonds parted beyond its top.", "rev-vdW-DF2": [-1.22, 4.3, 5.6, 6.6], "r²SCAN+rVV10": [-1.37, 0.84, 3.2, 4.7, 5.8], "optB88-vdW": [-1.15, 0.82, 3.5, 5.0, 6.0], "RPBE": [-0.66, 1.35, -2.2, 0.3, 2.0], "log10_prefactor": 12.2}], "H2*": [{"step": "H2* → H2(g)", "rev-vdW-DF2": [0.05, 0.05, 11.1, 11.0, 11.0], "r²SCAN+rVV10": [0.04, 0.04, 11.2, 11.1, 11.0], "optB88-vdW": [0.06, 0.06, 11.0, 10.9, 10.9], "RPBE": [-0.01, 0.0, 11.7, 11.5, 11.4], "log10_prefactor": 11.5}, {"step": "H2* → 2 H*", "values": "as above"}, {"step": "H2* + Cl* → HCl* + H*", "rev-vdW-DF2": [0.89, 1.4, -4.9, -2.3, -0.6], "r²SCAN+rVV10": [0.87, 1.47, -5.5, -2.9, -1.0], "optB88-vdW": [0.91, 1.44, -5.2, -2.6, -0.8], "RPBE": [1.49, -5.7, -3.0, -1.2], "bonds_at_the_saddle": "H–H 0.86 Å, H–Cl 1.77 Å", "log10_prefactor": 10.0}], "CH3*": [{"step": "CH3* → CH2* + H*", "values": "as above"}, {"step": "CH3* → CH3(g)", "rev-vdW-DF2": [2.7, 2.7, -11.0, -6.2, -2.9], "r²SCAN+rVV10": [2.68, 2.68, -10.7, -6.0, -2.7], "optB88-vdW": [2.64, 2.64, -10.3, -5.7, -2.4], "RPBE": [2.16, 2.16, -5.2, -1.4, 1.2], "log10_prefactor": 17.6}]}, "the_precursor_alone": {"about": "One dose and purge of the precursor on the clean face at 400 °C, in rev-vdW-DF2's simulation.", "gases_given_off_less_taken_up_per_nm2": {"H2(g)": 6.2, "Ti(CH3)Cl3(g)": -4.1, "TiCl4(g)": 3.0, "TiCl3(g)": 0.13, "SiCl2(g)": 0.0065, "HCl(g)": 0.0057}, "left_on_each_nm2": {"Si*": 3.8, "C*": 3.5, "C2*": 0.3}, "one_of_its_routes": "1/4 TiSi2(s) + Ti(CH3)Cl3(g) → 1/2 TiSi(s) + 3/4 TiCl4(g) + 3/2 H2(g) + C*", "steps": [{"step": "Ti(CH3)Cl3(g) → Ti(CH3)Cl3*", "values": "as above"}, {"step": "Ti(CH3)Cl3* → Ti(CH3)Cl2* + Cl*", "values": "as above"}, {"step": "Ti(CH3)Cl2* → TiCl2* + CH3*", "values": "as above"}, {"step": "TiCl2* → TiCl* + Cl*", "times": "1/4", "values": "as above"}, {"step": "TiCl* → Ti* + Cl*", "times": "1/4", "values": "as above"}, {"step": "TiCl2* + Cl* → TiCl3*", "times": "3/4", "rev-vdW-DF2": [0.18, 0.63, 5.9, 7.1, 7.9], "r²SCAN+rVV10": [0.18, 0.71, 5.0, 6.3, 7.3], "optB88-vdW": [0.02, 0.45, 7.8, 8.6, 9.2], "RPBE": [0.4, 0.49, 7.4, 8.3, 9.0], "bonds_at_the_saddle": "Ti–Cl 3.35 Å", "log10_prefactor": 12.6}, {"step": "TiCl3* + Cl* → TiCl4*", "times": "3/4", "rev-vdW-DF2": [1.39, 1.39, -0.5, 2.0, 3.7], "r²SCAN+rVV10": [1.55, 1.55, -1.8, 0.9, 2.8], "optB88-vdW": [1.29, 1.31, -0.1, 2.3, 4.0], "RPBE": [0.34, 0.88, 4.5, 6.1, 7.2], "bonds_at_the_saddle": "Ti–Cl 2.37 Å", "log10_prefactor": 14.3}, {"step": "TiCl4* → TiCl4(g)", "times": "3/4", "rev-vdW-DF2": [0.44, 0.44, 11.6, 12.2, 12.6], "r²SCAN+rVV10": [0.45, 0.45, 11.5, 12.1, 12.5], "optB88-vdW": [0.56, 0.56, 10.3, 11.2, 11.7], "RPBE": [-0.24, 0.0, 13.0, 13.1, 13.1], "log10_prefactor": 16.1}, {"step": "CH3* → CH2* + H*", "values": "as above"}, {"step": "CH2* → CH* + H*", "values": "as above"}, {"step": "CH* → C* + H*", "rev-vdW-DF2": [0.19, 1.5, -1.5, 1.1, 2.9], "r²SCAN+rVV10": [0.19, 1.67, -3.3, -0.5, 1.6], "optB88-vdW": [0.15, 1.51, -1.6, 1.0, 2.8], "RPBE": [0.3, 1.57, -2.3, 0.4, 2.3], "bonds_at_the_saddle": "C–H 1.61 Å", "log10_prefactor": 14.2}, {"step": "2 H* → H2*", "times": "3/2", "note": "Its top is the highest of several saddles.", "rev-vdW-DF2": [0.77, 0.95, 3.6, 5.5, 6.8], "r²SCAN+rVV10": [0.99, 1.16, 1.5, 3.7, 5.3], "optB88-vdW": [0.72, 0.92, 4.0, 5.9, 7.1], "RPBE": [0.57, 0.84, 4.9, 6.5, 7.7], "bonds_at_the_saddle": "H–H 0.77 Å", "log10_prefactor": 13.9}, {"step": "H2* → H2(g)", "times": "3/2", "values": "as above"}, {"step": "Ti* → Ti(s)", "times": "1/4", "values": "as above"}, {"step": "TiSi2(s) → TiSi(s) + Si*", "times": "1/2", "reaction_energy_eV": {"rev-vdW-DF2": 0.1, "r²SCAN+rVV10": 0.0, "optB88-vdW": -0.03, "RPBE": 0.07}}, {"step": "1/2 Ti(s) + Si* → 1/2 TiSi2(s)", "times": "1/2", "reaction_energy_eV": {"rev-vdW-DF2": -0.81, "r²SCAN+rVV10": -0.82, "optB88-vdW": -0.71, "RPBE": -0.78}}]}, "by_thermodynamics": {"about": "Each reactant's most favourable overall reaction by itself or with the film, whatever its rate, among the calculated solids and this network's gases, by rev-vdW-DF2's free energy at 300 °C.", "Ti(CH3)Cl3": {"reaction": "1/4 TiSi2(s) + Ti(CH3)Cl3(g) → 1/2 SiC(s) + 1/2 TiC(s) + 3/4 TiCl4(g) + 3/2 H2(g)", "electronic energy, and free energy at 200, 300 and 400 °C with each gas at 1 bar, in eV": {"rev-vdW-DF2": [-0.47, -1.2, -1.3, -1.4], "r²SCAN+rVV10": [-0.39, -1.12, -1.22, -1.32], "optB88-vdW": [-0.52, -1.25, -1.35, -1.45], "RPBE": [0.02, -0.71, -0.81, -0.91]}, "agreement": "The functionals agree on the sign at 300 °C, where they differ by up to 0.54 eV, or 46% of its mean size."}, "Si2Cl6": {"reaction": "3/2 TiSi2(s) + Si2Cl6(g) → 5 Si(s) + 3/2 TiCl4(g)", "electronic energy, and free energy at 200, 300 and 400 °C with each gas at 1 bar, in eV": {"rev-vdW-DF2": [-0.51, -0.89, -0.96, -1.03], "r²SCAN+rVV10": [-0.49, -0.87, -0.95, -1.02], "optB88-vdW": [-1.12, -1.5, -1.57, -1.64], "RPBE": [-0.65, -1.03, -1.1, -1.17]}, "agreement": "The functionals agree on the sign at 300 °C, where they differ by up to 0.62 eV, or 54% of its mean size."}, "H2": "none"}, "decomposition_in_the_gas": {"method": "Single points in Gaussian bases in our DFT code, on PBE0-D3(BJ) structures, for the single steps that a search with the learned potential OrbMol-v2 found likeliest. Saddles have transition-state theory's rates, and bonds that break without one a ceiling, from rejoining at every collision. The rates are for 10 Pa of the vapour in 100 Pa of N2, and are forward ones alone, so less is lost where the products rejoin. Surfaces, chains and routes of several steps aren't counted, and can be far faster. Against 5 measured rates of silanes' and aluminium alkyls' eliminations at high pressure, the rates were off by a mean factor of 18.1 in ωB97M-V, 19.8 in PBE0-D3(BJ) and 86.0 in r²SCAN-D4. As free-energy barriers, in ωB97M-V, 8 differences between them of over 0.2 eV (0.68 on average) were 29% off, and 100% had the right sign. So ωB97M-V missed our pass mark (tenfold, with differences under 50% off and 85% right in sign). No transition metal's rate was checked, nor the slowing at low pressure. These rates aren't in the simulation.", "Ti(CH3)Cl3": {"fastest_at_400_°C": "Ti(CH3)Cl3 → TiCl3 + CH3", "log10 of a ceiling on the calculated channels' forward rate per second at 200, 300 and 400 °C": {"ωB97M-V": [-5.4, -1.9, 0.3], "PBE0-D3(BJ)": [-5.9, -2.3, 0.0], "r²SCAN-D4": [-7.2, -3.2, -0.7], "ωB97M(2)": [-7.0, -3.1, -0.6], "CCSD(T)": [-7.2, -3.2, -0.7]}}, "Si2Cl6": {"fastest_at_400_°C": "Si2Cl6 → SiCl4 + SiCl2", "log10 of the calculated channels' forward rate per second at 200, 300 and 400 °C": {"ωB97M-V": [-7.2, -3.5, -1.0], "PBE0-D3(BJ)": [-7.7, -3.9, -1.3], "r²SCAN-D4": [-7.7, -4.0, -1.3], "ωB97M(2)": [-8.3, -4.4, -1.7], "CCSD(T)": [-8.8, -4.8, -2.1]}}, "H2": {"fastest_at_400_°C": "H2 → 2 H", "log10 of a ceiling on the calculated channels' forward rate per second at 200, 300 and 400 °C": {"ωB97M-V": [-39.8, -31.6, -25.8], "PBE0-D3(BJ)": [-38.0, -30.1, -24.5], "r²SCAN-D4": [-39.4, -31.3, -25.6], "ωB97M(2)": [-39.8, -31.6, -25.8], "CCSD(T)": [-40.2, -31.9, -26.1]}}}}, "simulated_growth": {"about": "Simulated every 25 °C. Growth is the metal's atoms a nm² in the last cycle, and counts from 0.15. It's unlimited, as in chemical vapour deposition, if it's over 30 or if a dose of the precursor by itself still deposits over a quarter as much after 200 to 1,900 s of it, on the shared steps, which lack any traps or routes that this cycle's add. That deposit may then still be changing, by tenfold or more. What one reactant deposits otherwise is named at about that share, and etching is a net loss of the metal. Such rates assume an endless supply of gas. Self-limited growth needn't be saturated, since the cycle may clear the residues that stop a reactant by itself. A window is where growth is self-limited, the metal's share of the deposit is within 9 at.% of the film's, the precursor doesn't go on depositing with its residues, and no foreign solid is named. One is named only if it's favoured at the end of every dose (in unlimited growth, of the precursor's), among the elements and the incomplete set of compounds, nearly all binary, that were calculated. The face also has to hold over one atom a nm² of each of its foreign elements, even if only in whole ligands, so a solid may be favoured within a window too. Of several, the one that gains most for each of its atoms is named, though another may be more stable. Here the precursor by itself gets up to 2,900 s, which end in up to 600 doses of 2 s. All four functionals put every checked deposition from a halide, a carbonyl or RuO4 too far uphill, by about half of its enthalpy's mean size, so a lack of growth, or etching, may be false even where they agree.", "doubt": "The precursor's carbon has no sink in the model's main runs, so any that stays shuts the face, and limits the growth by assumption. A lack of deposition by the precursor alone, or a window's upper end, is therefore no sign that it's stable. In the other limit, if its carbon can also become graphite with no barrier, which may be too easy, the precursor alone first goes on depositing at 200 °C in rev-vdW-DF2. Only bare C atoms and chains become graphite, so any other fragments can jam the face, and delay that by over 100 K. In optB88-vdW the equations couldn't be integrated at some temperatures up to 400 °C, which count as giving no growth.", "rev-vdW-DF2": {"outcomes": {"50 to 650 °C": "no growth of TiSi2, with solid TiC favoured"}, "°C": [100, 150, 200, 250, 300, 350, 400], "Ti in a cycle": [0.0051, 0.024, 0.041, 0.061, 0.086, 0.11, 0.11], "Si in a cycle": [0, 0.024, 0.04, 0.059, 0.083, 0.1, 0.11], "Ti from the precursor alone, with no sink for its carbon": [0, 0, 0, 0, 0, 0, 0], "Ti from the precursor alone, if its residues can form solids, and its carbon graphite, with no barrier": [0, 0, 0.21, null, 1.2, 1.6, 1.6], "still_changing_in_the_last_cycle": "125 °C", "earlier_cycles_that_did_grow_where_the_last_doesn't,_if_ten_or_more": {"325 °C": 10}, "C left in broken ligands by its first dose": [1.4, 1.8, 2.2, 2.9, 3.4, 3.8, 4.1], "at_400_°C_where_the_cycles_give_no_growth": {"left_on_each_nm2": {"Si*": 3.7, "C*": 3.7}, "most_limiting_step": "Ti(CH3)Cl3* → Ti(CH3)Cl2* + Cl*, in the dose and purge of Ti(CH3)Cl3. Its barrier on the bare face is 0.13 eV. Made ten times faster both ways, it raises the growth a few cycles later from 0.11 to 0.51, the most of 18 tried that pile up no residue. Over the last 20 of 200 more cycles the mean growth is 0.51 with that haste, and 0.11 without."}}, "r²SCAN+rVV10": {"outcomes": {"50 to 150 °C": "no growth of TiSi2, with solid SiC favoured", "175 to 650 °C": "no growth of TiSi2, with solid TiC favoured"}, "°C": [100, 150, 200, 250, 300, 350, 400], "Ti in a cycle": [0, 0.01, 0.042, 0.053, 0.049, 0.035, 0.016], "Si in a cycle": [0, 0, 0.039, 0.037, 0.045, 0.034, 0.016], "Ti from the precursor alone, with no sink for its carbon": [0, 0, 0, 0, 0, 0, 0], "Ti from the precursor alone, if its residues can form solids, and its carbon graphite, with no barrier": [0, 0, 0, 0.16, 0.6, 0.83, 1.1], "still_changing_in_the_last_cycle": "175 and 225 to 300 °C", "C left in broken ligands by its first dose": [1.3, 1.4, 1.7, 2.2, 2.7, 3.2, 3.7], "at_400_°C_where_the_cycles_give_no_growth": {"left_on_each_nm2": {"Si*": 3.7, "C*": 3.7}, "most_limiting_step": "Ti(CH3)Cl3* → Ti(CH3)Cl2* + Cl*, in the dose and purge of Ti(CH3)Cl3. Its barrier on the bare face is 0.14 eV. Made ten times faster both ways, it raises the growth a few cycles later from 0.016 to 0.2, the most of 23 tried that pile up no residue. Over the last 20 of 200 more cycles the mean growth is 0.12 with that haste, and 0.016 without."}}, "optB88-vdW": {"outcomes": {"50 to 100 °C": "no growth of TiSi2, with solid SiC favoured", "125 to 200 °C": "no growth of TiSi2, with solid TiC favoured", "225 °C": "the equations couldn't be integrated", "250 to 650 °C": "no growth of TiSi2, with solid TiC favoured"}, "°C": [100, 150, 200, 250, 300, 350, 400], "Ti in a cycle": [0.0065, 0.023, 0.043, 0.056, 0.072, 0.068, 0.038], "Si in a cycle": [0, 0.022, 0.041, 0.052, 0.064, 0.06, 0.034], "Ti from the precursor alone, with no sink for its carbon": [0, 0, 0, 0, 0, 0, 0], "Ti from the precursor alone, if its residues can form solids, and its carbon graphite, with no barrier": [0, 0, 0.28, 1.7, 7.5, 21, 19], "still_changing_in_the_last_cycle": "125 °C", "C left in broken ligands by its first dose": [2.7, 3.1, 3.3, 3.9, 4.1, 4.3, 4.5], "at_400_°C_where_the_cycles_give_no_growth": {"left_on_each_nm2": {"Si*": 3.7, "C*": 3.7}, "most_limiting_step": "Ti(CH3)Cl3* → Ti(CH3)Cl2* + Cl*, in the dose and purge of Ti(CH3)Cl3. Its barrier on the bare face is 0.14 eV. Made ten times faster both ways, it raises the growth a few cycles later from 0.038 to 0.13, the most of 18 tried that pile up no residue. Over the last 20 of 200 more cycles the mean growth is 0.13 with that haste, and 0.038 without."}}, "RPBE": {"outcomes": {"50 to 650 °C": "no growth of TiSi2"}, "°C": [100, 150, 200, 250, 300, 350, 400], "Ti in a cycle": [0, 0, 0, 0, 0, 0, 0], "Si in a cycle": [0, 0, 0, 0, 0, 0, 0], "Ti from the precursor alone, with no sink for its carbon": [0, 0, 0, 0, 0, 0, 0], "Ti from the precursor alone, if its residues can form solids, and its carbon graphite, with no barrier": [0, 0, 0, 0, 0, 0, 0], "C left in broken ligands by its first dose": [0, 0, 0, 0, 0, 0, 0], "at_400_°C_where_the_cycles_give_no_growth": {"left_on_each_nm2": {"Si*": 3.8}, "most_limiting_step": "Ti(CH3)Cl3* → Ti(CH3)Cl2* + Cl*, in the dose and purge of Ti(CH3)Cl3. Its barrier on the bare face is 0.36 eV. Made ten times faster both ways, it raises the growth a few cycles later from 0.00016 to 0.0013, the most of 7 tried that pile up no residue. Over the last 20 of 200 more cycles the mean growth is 0.0011 with that haste, and 0.00016 without."}}, "rev-vdW-DF2, if every adsorbate crowds every other": {"50 to 75 °C": "no growth of TiSi2, with solid SiC favoured", "100 °C": "no growth of TiSi2", "125 to 200 °C": "no growth of TiSi2, with solid TiC favoured", "225 to 300 °C": "no growth of TiSi2", "325 to 400 °C": "no growth of TiSi2; the precursor by itself deposits more if its residues can form TiC", "425 to 650 °C": "no growth of TiSi2, with solid TiC favoured; the precursor by itself deposits more if its residues can form TiC"}, "rev-vdW-DF2, if a metal atom can join or leave the film with one halogen, as at a kink": {"50 to 650 °C": "no growth of TiSi2, with solid TiC favoured"}}, "one_simulated_cycle": {"about": "Cycle 20 of rev-vdW-DF2's simulation at 400 °C, on each nm². Only the largest amounts are given.", "doses": [{"dose": "Ti(CH3)Cl3", "gases_given_off_less_taken_up": {"H2(g)": 1.7, "Ti(CH3)Cl3(g)": -1.1, "TiCl4(g)": 0.62, "TiCl3(g)": 0.31}, "left_after_its_purge": {"Si*": 3.7, "C*": 3.2, "C2*": 0.82}, "change_in_solids": {"TiSi(s)": -0.78, "Ti5Si4(s)": 0.2}}, {"dose": "Si2Cl6", "gases_given_off_less_taken_up": {"TiCl3(g)": 0.056, "Si2Cl6(g)": -0.053, "TiCl4(g)": 0.038}, "left_after_its_purge": {"Si*": 3.7, "C*": 3.2, "C2*": 0.82}, "change_in_solids": {"TiSi(s)": 0.85, "Ti5Si4(s)": -0.19}}, {"dose": "H2", "gases_given_off_less_taken_up": {"H2(g)": -1.0, "C2H4(g)": 0.44, "C2H2(g)": 0.13}, "left_after_its_purge": {"Si*": 3.7, "C*": 3.7}, "change_in_solids": {}}]}, "simulated_window_up_to_400_°C": {"rev-vdW-DF2": "none", "r²SCAN+rVV10": "none", "optB88-vdW": "none", "RPBE": "none", "agreement": "No functional has one.", "rev-vdW-DF2, if every adsorbate crowds every other": "none", "rev-vdW-DF2, if a metal atom can join or leave the film with one halogen, as at a kink": "none"}}